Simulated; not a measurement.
{"formula": "CuAsTe", "space_group": "Pnma", "property": "plasma frequency and Fermi velocity", "method": {"name": "r²SCAN", "program": "The DFT code and BoltzTraP2 26.3.1", "known_error": "In our tests on 28 metals, its plasma frequencies missed the measured ones by 13% in the median and were mostly too high, most of all in the magnets Fe and FeSn, at 1.7 and 2.6 times the measured."}, "notes": ["The sums over the Fermi surface are at 300 K, without spin–orbit coupling. The plasma frequency is Drude's, unscreened. All electrons are taken to have one mean free path λ, which isn't calculated. Correlations that make electrons heavier are left out.", "The remaining notes are on the crystal's structure and ground state.", "r²SCAN puts Cu's and Ag's filled d levels too high, so such a compound's gap is typically 0.6 to 1.1 eV too narrow, and can close."], "caution": "Some of these results are doubtful; see the notes after them.", "values": {"plasma_frequency_eV": 1.77, "rms_fermi_velocity_1e5_m_per_s": 4.04, "resistivity_times_mean_free_path_1e-16_ohm_m2": 67.8, "lowest_plasma_frequency_eV": 1.71, "highest_plasma_frequency_eV": 1.85, "resistivity_times_mean_free_path_along_best_axis_1e-16_ohm_m2": 63.0, "resistivity_times_mean_free_path_along_worst_axis_1e-16_ohm_m2": 77.9}, "structure": {"cell": {"a": 12.345, "b": 4.21, "c": 5.704}, "sites": [["Cu", "4c", 0.1635, 0.25, 0.1125], ["As", "4c", 0.0173, 0.25, 0.3758], ["Te", "4c", 0.3353, 0.25, 0.3639]], "relaxed_in": "r²SCAN", "starting_structure": "a calculated one from the Materials Project"}, "ground_state": {"method": "r²SCAN", "program": "dft", "energy_above_hull_meV_per_atom": 0, "magnetic_order": "none"}, "notes_on_the_results": {"notes": ["The plasma frequency is 1.85 eV along b, 1.75 along c and 1.71 along a, with a root mean square of 1.77.", "The resistivity times λ is 63.0 × 10⁻¹⁶ Ω m² along b, 64.3 along c and 77.9 along a, with a harmonic mean of 67.8.", "A check of the slopes at some points suggests that the interpolation makes the plasma frequency about 5% too low."]}, "run_times": {"this_property": ["r²SCAN single point with band energies, 34 runs (12 atoms, 180 k-points): from 11 s (bands at 56 k-points) to 57 s (bands at 1,046 k-points) on 16 vCPUs (AMD EPYC), summing to 23 min.", "BoltzTraP2, band interpolation and Boltzmann transport, 5 runs (12 atoms, 6 bands): from 2 s (56 irreducible k-points) to 21 s (2,178 irreducible k-points) on 4 vCPUs (AMD EPYC), summing to 34 s.", "BoltzTraP2, band interpolation and Boltzmann transport, 2 runs (12 atoms, 6 bands): 2.5 min (5,760 irreducible k-points) and 17 min (15,686 irreducible k-points) on 32 vCPUs.", "Together these used 16 vCPU-hours."]}}